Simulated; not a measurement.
{"formula": "UFe5Sn", "space_group": "Pnma", "property": "electric field gradients and quadrupole couplings", "method": {"name": "r²SCAN", "program": "dft", "known_error": "In our tests on 74 crystals, none a known magnet or with a U, 83 quadrupole couplings lay typically 10% from the measured ones, but small ones can be far off, and in four salts with nearly degenerate d orbitals Fe's Mössbauer splittings were mostly 1.6 to 3 times too large."}, "notes": ["The gradients are for atoms at rest. Vzz is the tensor's principal value of largest size. A site's number counts its element's sites in the structure's order.", "Spin–orbit coupling is left out, which can move the gradients at and beside U and Sn. In our tests it moved some heavy elements' by next to nothing, and Bi's in Bi₂Se₃ by over half.", "The gradients are those of the magnetic state, whose order, uneven filling of the orbitals or slight distortion can give a site a gradient or an asymmetry that the structure's symmetry forbids. Where it makes a site's atoms differ, the largest is given.", "The remaining notes are on the crystal's structure and ground state.", "r²SCAN puts the magnetic metals Cr, Fe and Co too low in energy beside many of their compounds, so one that has been made can seem unstable, most of all where that element is among its competing phases.", "A partly filled 5f shell has several states in r²SCAN, and a calculation can end in one that is up to 0.1 eV per atom above the lowest, with another gap and another ranking of the magnetic orders. In our tests, r²SCAN's volumes for metals with moments on uranium ran from 4% too small to 7% too large.", "DFT can miss strong correlation in the 5f bands of uranium, so the real states at the Fermi level may be quite different.", "r²SCAN can give a metal moments that are too large, or that the real one lacks, and can choose the wrong order."], "caution": "Some of these results are doubtful; see the notes after them.", "values": {"sites": {"U": {"Vzz_1e21_V_per_m2": null}, "Fe1": {"Vzz_1e21_V_per_m2": -4.12, "asymmetry": 0.91, "Vzz_axis": "towards a neighbouring Sn"}, "Fe2": {"Vzz_1e21_V_per_m2": -6.16, "asymmetry": 0.26, "Vzz_axis": "at 33° to its shortest bond (to Fe)"}, "Fe3": {"Vzz_1e21_V_per_m2": -4.92, "asymmetry": 0.52, "Vzz_axis": "at 40° to its shortest bond (to Fe)"}, "Fe4": {"Vzz_1e21_V_per_m2": -4.99, "asymmetry": 0.52, "Vzz_axis": "at 55° to its shortest bond (to Fe)"}, "Sn": {"Vzz_1e21_V_per_m2": 5.58, "asymmetry": 0.85}}}, "structure": {"cell": {"a": 8.065, "b": 5.019, "c": 10.62}, "sites": [["U", "4c", 0.2532, 0.25, 0.06], ["Fe", "4c", 0.071, 0.25, 0.6108], ["Fe", "4c", 0.3143, 0.25, 0.7525], ["Fe", "4c", 0.4123, 0.25, 0.5194], ["Fe", "8d", 0.0634, 0.4999, 0.8153], ["Sn", "4c", 0.1401, 0.25, 0.3606]], "relaxed_in": "r²SCAN", "starting_structure": "a calculated one from the Materials Project"}, "ground_state": {"method": "r²SCAN", "program": "dft", "energy_above_hull_meV_per_atom": 55, "magnetic_order": "ferrimagnetic"}, "notes_on_the_results": {"notes": ["In 10²¹ V/m², Vzz comes out as −7.85 (asymmetry 0.49) at U. That isn't given as a value, since the f shell may be partly filled, and this calculation can't be relied on for which of its orbitals are filled.", "By Löwdin's projections, Fe2's d orbitals hold 6.74 electrons, and dxy + dx²−y² − (dxz + dyz)/2 − dz² is −0.09, with z along the axis of Vzz; Fe3's d orbitals hold 6.73 electrons, and dxy + dx²−y² − (dxz + dyz)/2 − dz² is −0.05, with z along the axis of Vzz; Fe4's d orbitals hold 6.76 electrons, and dxy + dx²−y² − (dxz + dyz)/2 − dz² is −0.06, with z along the axis of Vzz. These counts move charge from anions to cations, so they compare only between sites with like neighbours, and to about 0.03 electron. A positive imbalance makes Vzz more positive, but uneven p orbitals, which aren't counted, often outweigh it.", "At Sn, a coarser mesh of k-points may change the gradient by up to a quarter, or by 0.04 × 10²¹ V/m² where it is small.", "Where the asymmetry is near 1, Vzz's sign and axis say little.", "The remaining notes are on the crystal's structure and ground state.", "The ground state's moments on uranium are the spins alone, without the orbital moments that spin–orbit coupling brings. The real moments on uranium, and their order, may be quite different, and in many such metals they vanish."]}, "run_times": {"this_property": ["r²SCAN single point with electric field gradients, 2 runs (28 atoms, spin-polarised): 85 s (120 k-points) and 3.8 min (240 k-points) on 16 vCPUs (AMD EPYC).", "r²SCAN single point (28 atoms, 216 k-points, spin-polarised): 2.5 min on 16 vCPUs (AMD EPYC).", "Together these used 2.0 vCPU-hours."]}}